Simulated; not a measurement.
{"formula": "Ba3Sn2", "space_group": "P4_32_12", "property": "surface energy and band edges", "of": {"face": "(1 0 2)", "termination": "Ba, with Ba at 0.17 Å and 2 Ba at 0.34 Å beneath it as cut"}, "method": {"name": "r²SCAN on a slab, with HSE06 for the band edges that are marked so", "program": "dft", "known_error": "In our tests on ten faces, ionisation energies were on average 0.4 eV off in HSE06 and 0.8 in r²SCAN, and up to 1.1 and 1.7 too low (MgO), and seven faces' affinities 0.3 and 0.4 eV off on average, and up to 0.9 and 1.2; the surface energy is untested."}, "notes": ["The band edges are the crystal's own, and leave out the face's states in the gap.", "The cut breaks 13.3 Ba–Sn (3.54 to 3.95 Å) bonds per nm², besides 9.3 Ba–Ba (3.66 to 4.38 Å) contacts, for the two new faces together.", "The slab is bare and stoichiometric. A learned potential (PET-OMat) chose its cut and starting positions, from which r²SCAN relaxed it, with its middle held. A reconstruction may have been missed.", "The values leave out spin–orbit coupling."], "values": {"surface_energy_J_per_m2": 0.51, "ionisation_energy_eV": 2.25, "electron_affinity_eV": 1.61, "ionisation_energy_hse06_eV": 2.33, "electron_affinity_hse06_eV": 1.58, "gap_at_face_eV": 0.22, "filled_surface_states_above_valence_top_eV": 0.14, "empty_surface_states_below_conduction_bottom_eV": 0.28, "tensile_surface_stress_averaged_over_directions_N_per_m": 0.6, "outer_atoms_move_out_from_slab_middle_A": {"Ba": -0.09}}, "structure": {"cell": {"a": 6.68, "c": 18.021}, "sites": [["Ba", "4a", 0.1765, 0.1765, 0], ["Ba", "8b", 0.0834, 0.3411, 0.386], ["Sn", "8b", 0.0851, 0.1723, 0.7974]], "relaxed_in": "r²SCAN", "starting_structure": "a calculated one from the Materials Project", "slab": {"atoms": 60, "thickness_A": 16.1, "surface_cell": {"a": 6.68, "b": 22.43, "gamma": 90.0}}}, "ground_state": {"method": "r²SCAN", "program": "dft", "energy_above_hull_meV_per_atom": 0, "magnetic_order": "none"}, "notes_on_the_results": {"notes": ["The remaining notes are on the crystal's structure and ground state.", "At its size, the gap in r²SCAN is typically 20 to 40% too narrow, by our tests, and can be under half the real one."]}, "run_times": {"this_property": ["The learned potential PET-OMat, first guess at the structure, which DFT may not use (20 atoms): 8 s on 4 vCPUs (Intel Xeon).", "The learned potential PET-OMat, screening and relaxations of candidate slabs, 3 runs (at most 128 atoms): from 75 s (1 face) to 6.3 min (14 faces) on 16 vCPUs (AMD EPYC), summing to 9.2 min.", "r²SCAN relaxation in a fixed cell (40 atoms, 4 k-points, cell with vacuum, 6 steps): 39 s on 16 vCPUs (AMD EPYC).", "r²SCAN single point (40 atoms, 10 k-points, cell with vacuum): 77 s on 16 vCPUs (AMD EPYC).", "r²SCAN single point (20 atoms, 70 k-points): 98 s on 4 vCPUs (Intel Xeon 6975P-C).", "r²SCAN relaxation in a fixed cell, 8 runs (cell with vacuum): from 30 s (20 atoms, 16 k-points, 5 steps) to 5.5 min (120 atoms, 6 k-points, 5 steps) on 16 vCPUs (AMD EPYC), summing to 21 min.", "r²SCAN single point, 8 runs: from 18 s (40 atoms, 3 k-points, cell with vacuum) to 5.3 min (80 atoms, 18 k-points, cell with vacuum) on 16 vCPUs (AMD EPYC), summing to 15 min.", "r²SCAN single point (120 atoms, 18 k-points, cell with vacuum): 5.5 min on 32 vCPUs (AMD EPYC).", "r²SCAN single point, 2 runs (20 atoms): 30 s (9 k-points, cell with vacuum) and 41 s (50 k-points) on 4 vCPUs (AMD EPYC).", "r²SCAN single point with band energies, 2 runs (cell with vacuum): 87 s (40 atoms, 25 k-points, bands at 16 k-points) and 2.4 min (60 atoms, 10 k-points, bands at 10 k-points) on 16 vCPUs (AMD EPYC).", "r²SCAN single point with band energies, 2 runs (20 atoms, bands at 1 k-point): 28 s (16 k-points) and 41 s (36 k-points) on 4 vCPUs (AMD EPYC).", "HSE06 single point with band energies (20 atoms, 16 k-points, bands at 4 k-points): 62 s on 32 vCPUs (AMD EPYC).", "HSE06 single point, 3 runs (cell with vacuum): from 45 s (20 atoms, 9 k-points) to 9.2 min (80 atoms, 3 k-points) on 16 vCPUs (AMD EPYC), summing to 12 min.", "Together these used 20 vCPU-hours.", "These runs were for 4 cuts of its faces together."]}}